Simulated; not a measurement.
{"series": "Mg on Hf's site in different crystals", "what_changes": "the host, in order of its band gap", "about": "These values are gathered from the members' own records, and the series may have further members that aren't given here. A pair of members is compared in the methods that have both. The methods disagree on it if two put it in opposite orders, each by more than any stated margin, and it's otherwise too close to tell if one is within that margin. Signs are counted likewise. A percentage is null where the mean size is within the margin. Agreement between methods doesn't show that they're right.", "quantities": [{"quantity": "the donor level, at which it stops being positive, in eV below the conduction-band bottom", "methods_and_checks": ["Each member is one guest atom in a supercell at one k-point, corrected for the cell's size, and usually by a larger cell in r²SCAN, which in narrow gaps has four. With VASP its structures were searched for in PBEsol and relaxed in r²SCAN, with rVV10 where that is named. The hybrids HSE06 and DD-RSH-CAM, in our DFT code, start mainly from those and from each other's, and r²SCAN's levels are set against HSE06's band edges, so the three aren't independent. Spin–orbit coupling is left out. Where an element has several sites, members may be on different ones. A value that isn't settled is left out, and the members' own records have further doubts. On 104 measured levels r²SCAN was 14% of the gap off on average, which passed our mark. It missed on 3d metals on a site and in Ge. On 105 measured levels HSE06 was 13% of the gap off on average, which passed our mark. It missed on 3d metals on a site, on interstitials and in Ge. On 98 measured levels DD-RSH-CAM was 16% of the gap off on average, which passed our mark. It missed on 3d metals on a site, on interstitials, in Ge, on single acceptors, on interstitial hydrogen and on 3d metals. The tests of the method as it's run here weren't blind: the calculation, and our rules for which values count, were refined after results on those cases had been seen, though nothing was fitted to them. In earlier blind tests against measurement, all three passed our mark on hydrogen and missed it on single donors, and r²SCAN passed it on 3d metals and missed it on single acceptors. A level in the gap is never negative, so the tally of signs says nothing here."], "members": [{"member": "HfS2 (P-3m1)", "note": "None is counted, though there may be one, in r²SCAN+rVV10 and DD-RSH-CAM. It isn't settled in HSE06. At a charge of −1 the larger supercell gave no usable energy for its lowest state."}, {"member": "HfZrO4 (Cmmm)", "note": "It is (+1/−2) in HSE06. It is (+1/−1) in DD-RSH-CAM. None is counted, though there may be one, in r²SCAN.", "HSE06": 4.56, "DD-RSH-CAM": 4.96}, {"member": "HfZrO4 (P-1)", "r²SCAN": 4.57, "HSE06": 4.45, "DD-RSH-CAM": 4.72}, {"member": "HfZrO4 (P2_1)", "note": "It is (+2/0) in each method. It was also given starting structures that our other runs suggested, which other members may have lacked.", "r²SCAN": 5.08, "HSE06": 4.96, "DD-RSH-CAM": 5.29}, {"member": "HfO2 (P2_1/c)", "r²SCAN": 4.96, "HSE06": 4.85, "DD-RSH-CAM": 5.14}, {"member": "HfO2 (Pca2_1)", "note": "None is counted, though there may be one, in r²SCAN. It isn't settled in HSE06 and DD-RSH-CAM."}, {"member": "HfO2 (P4_2/nmc)", "note": "It is (+2/0) in each method.", "r²SCAN": 4.95, "HSE06": 4.74, "DD-RSH-CAM": 5.08}, {"member": "HfSiO4 (I4_1/amd)", "note": "None is counted, though there may be one, in r²SCAN. It isn't settled in HSE06 and DD-RSH-CAM."}], "agreement": {"margin": 0.05, "all methods": {"on_each_member's_sign": {"agree": 5, "disagree": 0}, "on_each_pair's_order": {"agree": 9, "disagree": 0, "too_close_to_tell": 1}}, "DD-RSH-CAM against HSE06": {"on_each_member's_sign": {"agree": 5, "disagree": 0}, "on_each_pair's_order": {"agree": 10, "disagree": 0}, "mean_difference": 0.326, "mean_absolute_difference_as_percent_of_the_mean_size": 6.9, "mean_absolute_difference_in_changes_between_members_as_percent_of_their_mean_size": 23.7}, "r²SCAN against HSE06": {"on_each_member's_sign": {"agree": 4, "disagree": 0}, "on_each_pair's_order": {"agree": 5, "disagree": 0, "too_close_to_tell": 1}, "mean_difference": 0.14, "mean_absolute_difference_as_percent_of_the_mean_size": 2.9, "mean_absolute_difference_in_changes_between_members_as_percent_of_their_mean_size": 18.3}}}, {"quantity": "the acceptor level, at which it turns negative, in eV above the valence-band top", "methods_and_checks": ["Each member is one guest atom in a supercell at one k-point, corrected for the cell's size, and usually by a larger cell in r²SCAN, which in narrow gaps has four. With VASP its structures were searched for in PBEsol and relaxed in r²SCAN, with rVV10 where that is named. The hybrids HSE06 and DD-RSH-CAM, in our DFT code, start mainly from those and from each other's, and r²SCAN's levels are set against HSE06's band edges, so the three aren't independent. Spin–orbit coupling is left out. Where an element has several sites, members may be on different ones. A value that isn't settled is left out, and the members' own records have further doubts. On 104 measured levels r²SCAN was 14% of the gap off on average, which passed our mark. It missed on 3d metals on a site and in Ge. On 105 measured levels HSE06 was 13% of the gap off on average, which passed our mark. It missed on 3d metals on a site, on interstitials and in Ge. On 98 measured levels DD-RSH-CAM was 16% of the gap off on average, which passed our mark. It missed on 3d metals on a site, on interstitials, in Ge, on single acceptors, on interstitial hydrogen and on 3d metals. The tests of the method as it's run here weren't blind: the calculation, and our rules for which values count, were refined after results on those cases had been seen, though nothing was fitted to them. In earlier blind tests against measurement, all three passed our mark on hydrogen and missed it on single donors, and r²SCAN passed it on 3d metals and missed it on single acceptors. A level in the gap is never negative, so the tally of signs says nothing here."], "members": [{"member": "HfS2 (P-3m1)", "note": "It is (0/−2) in DD-RSH-CAM. None is counted, though there may be one, in r²SCAN+rVV10. It isn't settled in HSE06. At a charge of −1 the larger supercell gave no usable energy for its lowest state.", "DD-RSH-CAM": 0.46}, {"member": "HfZrO4 (Cmmm)", "note": "It is (+1/−2) in HSE06. It is (+1/−1) in DD-RSH-CAM. It isn't settled in r²SCAN.", "HSE06": 0.8, "DD-RSH-CAM": 1.56}, {"member": "HfZrO4 (P-1)", "note": "It is (0/−2) in HSE06 and DD-RSH-CAM. It rests on a trapped carrier's orbital in r²SCAN.", "r²SCAN": 1.13, "HSE06": 1.33, "DD-RSH-CAM": 2.05}, {"member": "HfZrO4 (P2_1)", "note": "It is (0/−2) in each method. It was also given starting structures that our other runs suggested, which other members may have lacked.", "r²SCAN": 1.27, "HSE06": 1.41, "DD-RSH-CAM": 2.13}, {"member": "HfO2 (P2_1/c)", "note": "It is (0/−2) in HSE06 and DD-RSH-CAM. It isn't settled in r²SCAN.", "HSE06": 1.33, "DD-RSH-CAM": 2.08}, {"member": "HfO2 (Pca2_1)", "note": "It is (0/−2) in each method.", "r²SCAN": 1.22, "HSE06": 1.4, "DD-RSH-CAM": 2.13}, {"member": "HfO2 (P4_2/nmc)", "note": "It is (0/−2) in each method.", "r²SCAN": 1.5, "HSE06": 1.66, "DD-RSH-CAM": 2.33}, {"member": "HfSiO4 (I4_1/amd)", "note": "It is (0/−2) in HSE06 and DD-RSH-CAM. It isn't settled in r²SCAN.", "HSE06": 1.18, "DD-RSH-CAM": 2.28}], "agreement": {"margin": 0.05, "all methods": {"on_each_member's_sign": {"agree": 7, "disagree": 0}, "on_each_pair's_order": {"agree": 12, "disagree": 4, "too_close_to_tell": 5}}, "HSE06 against DD-RSH-CAM": {"on_each_member's_sign": {"agree": 7, "disagree": 0}, "on_each_pair's_order": {"agree": 12, "disagree": 4, "too_close_to_tell": 5}, "mean_difference": -0.779, "mean_absolute_difference_as_percent_of_the_mean_size": 37.4, "mean_absolute_difference_in_changes_between_members_as_percent_of_their_mean_size": 49.6}, "r²SCAN against DD-RSH-CAM": {"on_each_member's_sign": {"agree": 4, "disagree": 0}, "on_each_pair's_order": {"agree": 5, "disagree": 0, "too_close_to_tell": 1}, "mean_difference": -0.88, "mean_absolute_difference_as_percent_of_the_mean_size": 40.7, "mean_absolute_difference_in_changes_between_members_as_percent_of_their_mean_size": 38.1}}}, {"quantity": "formation energy from the elements at 0 K, with the Fermi level in mid-gap, in eV", "methods_and_checks": ["The guest comes from its element at 0 K, and any atom that it replaces returns to its own, so no compound limits their chemical potentials. The Fermi level is in the middle of HSE06's gap, and each method has its own lowest charge there. The elements have r²SCAN's structures and magnetic orders in each method, but for weak moments and moves worth under 0.05 eV, and any change that r²SCAN found in a larger supercell is added in each. Unless it's noted otherwise, the r²SCAN and rev-vdW-DF2 values are VASP's, shifted by our DFT code's difference from it on single points in r²SCAN. The HSE06 value comes from the same code and supercells as its levels, with no dispersion forces. The rev-vdW-DF2 value comes from single points in VASP on r²SCAN's structures and spins, at each charge within 0.5 eV of the lowest in r²SCAN. HSE06's and rev-vdW-DF2's formation energies haven't been checked against measurements."], "members": [{"member": "HfS2 (P-3m1)", "note": "At a charge of −1 the larger supercell gave no usable energy for its lowest state.", "r²SCAN+rVV10": 2.9, "rev-vdW-DF2": 2.54}, {"member": "HfZrO4 (Cmmm)", "note": "HSE06's value rests on elemental Hf, and a hybrid is poorly suited to a metal with partly filled d bands.", "r²SCAN": 4.15, "HSE06": 4.28, "rev-vdW-DF2": 3.65}, {"member": "HfZrO4 (P-1)", "note": "HSE06's value rests on elemental Hf, and a hybrid is poorly suited to a metal with partly filled d bands.", "r²SCAN": 4.65, "HSE06": 4.77, "rev-vdW-DF2": 4.18}, {"member": "HfZrO4 (P2_1)", "note": "HSE06's value rests on elemental Hf, and a hybrid is poorly suited to a metal with partly filled d bands. It was also given starting structures that our other runs suggested, which other members may have lacked.", "r²SCAN": 4.21, "HSE06": 4.32, "rev-vdW-DF2": 3.75}, {"member": "HfO2 (P2_1/c)", "note": "HSE06's value rests on elemental Hf, and a hybrid is poorly suited to a metal with partly filled d bands.", "r²SCAN": 4.34, "HSE06": 4.53, "rev-vdW-DF2": 3.95}, {"member": "HfO2 (Pca2_1)", "note": "HSE06's value rests on elemental Hf, and a hybrid is poorly suited to a metal with partly filled d bands.", "r²SCAN": 3.84, "HSE06": 4.04, "rev-vdW-DF2": 3.48}, {"member": "HfO2 (P4_2/nmc)", "note": "HSE06's value rests on elemental Hf, and a hybrid is poorly suited to a metal with partly filled d bands.", "r²SCAN": 3.45, "HSE06": 3.69, "rev-vdW-DF2": 3.11}, {"member": "HfSiO4 (I4_1/amd)", "note": "HSE06's value rests on elemental Hf, and a hybrid is poorly suited to a metal with partly filled d bands.", "r²SCAN": 4.22, "HSE06": 4.31, "rev-vdW-DF2": 3.84}], "agreement": {"margin": 0.1, "all methods": {"on_each_member's_sign": {"agree": 8, "disagree": 0}, "on_each_pair's_order": {"agree": 18, "disagree": 0, "too_close_to_tell": 3}}, "r²SCAN against rev-vdW-DF2": {"on_each_member's_sign": {"agree": 7, "disagree": 0}, "on_each_pair's_order": {"agree": 18, "disagree": 0, "too_close_to_tell": 3}, "mean_difference": 0.414, "mean_absolute_difference_as_percent_of_the_mean_size": 11.2, "mean_absolute_difference_in_changes_between_members_as_percent_of_their_mean_size": 18.0}, "HSE06 against rev-vdW-DF2": {"on_each_member's_sign": {"agree": 7, "disagree": 0}, "on_each_pair's_order": {"agree": 18, "disagree": 0, "too_close_to_tell": 3}, "mean_difference": 0.569, "mean_absolute_difference_as_percent_of_the_mean_size": 15.3, "mean_absolute_difference_in_changes_between_members_as_percent_of_their_mean_size": 12.7}}}]}